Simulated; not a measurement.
{"formula": "Ca4IrIn", "space_group": "C2/c", "property": "optical response and colour of a metal", "method": {"name": "r²SCAN", "program": "dft", "known_error": "In our tests on 21 metals, its reflectance near 633 nm missed the measured one by 4 percentage points in the median, but by 19 to 28 in copper, TiN and AuAl₂, and in an earlier test by 38 in VN."}, "notes": ["The spectrum is that of independent particles, without local fields or spin–orbit coupling. The free electrons' damping isn't calculated, but taken as 0.1 eV. The transitions between bands are smeared by 0.1 eV, and their lifetimes, which would smooth peaks and dips, are left out.", "A reflectance is a flat surface's at normal incidence, and the colour is that of its mirror reflection in daylight. They and ε are means over polarisations. The film is free-standing and has that mean ε, and the sunlight is AM1.5G. The sphere is far smaller than the wavelength, and a value for a range is a mean over photon energy.", "The lowest plasmon is taken as the first energy at which ε₁ rises through zero with an ε₂ under 2, or under 5 if that zero is sharp. The strongest peak of energy loss can lie far higher. Over 8 eV ε₁ often grazes zero, so the plasmon can be many eV wide, and another zero could have counted. Its energy hasn't been tested against measurement."], "values": {"unscreened_plasma_energy_of_free_electrons_eV": 2.28, "least_unscreened_plasma_energy_over_polarisations_eV": 2.1, "polarisation_of_plasmon_and_onset": "in the direction in which the crystal conducts best", "lowest_plasmon_eV": 10.54, "interband_onset_eV": null, "reflectance_percent": {"450 nm": 42, "550 nm": 53, "633 nm": 62, "650 nm": 62}, "permittivity_at_633_nm": {"ε1": -7.6, "ε2": 12}, "interband_ε2": {"0.5 eV": 56, "0.75 eV": 50, "1 eV": 36, "1.25 eV": 26, "1.5 eV": 19, "2 eV": 11, "3 eV": 7.0, "5 eV": 4.6}, "plasmonic_quality_−ε1/ε2_at_633_nm": 0.64, "colour_CIELAB": {"L*": 78, "a*": 2, "b*": 11, "C*": 11}, "sunlight_absorbed_by_an_opaque_piece_percent": 42, "daylight_through_a_10_nm_film_percent": 42, "width_of_hyperbolic_range_eV": 0.0, "absorption_of_a_small_sphere_in_water_um2_per_um3": {"400 to 700 nm": 31, "700 to 1350 nm": 6.3}, "mean_interband_ε2_from_800_to_2500_nm": 37}, "structure": {"cell": {"a": 9.011, "b": 13.688, "c": 6.109, "beta": 110.07}, "sites": [["Ca", "8f", 0.1113, 0.1658, 0.0579], ["Ca", "8f", 0.216, 0.4286, 0.3597], ["Ir", "4e", 0, 0.0012, 0.25], ["In", "4e", 0, 0.633, 0.25]], "relaxed_in": "r²SCAN", "starting_structure": "a calculated one from the Alexandria database"}, "ground_state": {"method": "r²SCAN", "program": "dft", "energy_above_hull_meV_per_atom": 0, "magnetic_order": "none"}, "notes_on_the_results": {"notes": ["The free electrons' plasma energy is 2.28 eV (2.5 at 7° from c, 2.2 along b and 2.1 nearly perpendicular to the bc plane). The plasmon is given for light polarised in the direction in which the crystal conducts best. That polarisation's ε₁ first rises through zero at 0.46 eV, but with an ε₂ of 62 that is too damped to count as a plasmon. The lowest zero that is sharp, or has little loss, is the plasmon at 10.54 eV.", "Up to 8 eV, the mean ε₂ of the transitions between bands has a local peak of 6.4 at 4.3 eV. For light polarised in the direction in which the crystal conducts best, the ε₂ of the transitions between bands is already over 1 at 0.3 eV, the lowest energy that is looked at, so no onset is given. A clear window, in which it stays under 1 just above the plasmon, is looked for only where the plasmon lies under 5 eV.", "At 633 nm, depending on the polarisation, the reflectance runs from 59 to 64%, a contrast of 5 points.", "The absorption of a small sphere of it in water has no strong, clear peak between 0.5 and 5 eV, but rises to 93 μm² per μm³ by 5 eV. The sphere's plasmon needs ε₁ near −3.5 and a small ε₂.", "From 3.50 eV to 4.28 eV, ε₁ is negative for one polarisation and positive for another, and that is the widest of several such stretches. But to count as hyperbolic it has to be larger in size than ε₂ in both, and no such range is 0.05 eV wide. Within that stretch it comes nearest at 3.76 eV, where ε is −1.9 + 4.2i at 3° from c and 2.2 + 5.6i nearly perpendicular to the bc plane."]}, "run_times": {"this_property": ["r²SCAN single point with independent-particle optics (12 atoms, 175 k-points, 146 empty bands, k·p interpolation between the k-points): 28 min on 16 vCPUs (AMD EPYC)."]}}